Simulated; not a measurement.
{"formula": "Ba2Fe3F10", "space_group": "P2_1/c", "property": "surface energy and band edges", "of": {"face": "(0 0 1)", "termination": "2 F, with Ba at 0.39 Å beneath it as cut"}, "method": {"name": "r²SCAN+U (U = 2.5 eV on Fe) on a slab", "program": "dft"}, "notes": ["The cut breaks 24.3 Ba–F (2.75 to 3.08 Å) and 4.0 Fe–F (2.13 Å) bonds per nm², for the two new faces together.", "In the slab, the orbitals that have a U started from the crystal's own filling. The free atoms were slightly shaken. The outer ions' other fillings weren't searched, and one may lie lower.", "The slab is bare and stoichiometric. A learned potential (PET-OMat) chose its cut and starting positions, from which r²SCAN+U relaxed it.", "The remaining notes are on the crystal's structure and ground state.", "In our tests on five chlorides and bromides, the gap in r²SCAN with a U was up to 1.5 eV too narrow. We have tested no fluoride, whose gap may be several eV too narrow.", "r²SCAN+U can choose the wrong magnetic order, or give one to a crystal that really has none."], "caution": "Some of these results are doubtful; see the notes after them.", "values": {"surface_energy_J_per_m2": null, "ionisation_energy_eV": null, "electron_affinity_eV": null}, "structure": {"cell": {"a": 7.893, "b": 6.265, "c": 18.545, "beta": 111.46}, "sites": [["Ba", "4e", 0.188, 0.0022, 0.284], ["Ba", "4e", 0.2165, 0.0172, 0.613], ["Fe", "4e", 0.0413, 0.007, 0.9226], ["Fe", "4e", 0.482, 0.0074, 0.822], ["Fe", "4e", 0.4925, 0.7426, 0.9988], ["F", "4e", 0.0068, 0.752, 0.6587], ["F", "4e", 0.0159, 0.7212, 0.507], ["F", "4e", 0.0459, 0.7242, 0.3508], ["F", "4e", 0.2246, 0.072, 0.7629], ["F", "4e", 0.2498, 0.0502, 0.1389], ["F", "4e", 0.3058, 0.0078, 0.482], ["F", "4e", 0.318, 0.0079, 0.9779], ["F", "4e", 0.4456, 0.7439, 0.2405], ["F", "4e", 0.4665, 0.737, 0.8865], ["F", "4e", 0.4876, 0.2227, 0.3898]], "relaxed_in": "r²SCAN+U (U = 2.5 eV on Fe)", "starting_structure": "a calculated one from the Materials Project", "slab": {"atoms": 120, "thickness_A": 17.3, "surface_cell": {"a": 6.26, "b": 15.79, "gamma": 90.0}}}, "ground_state": {"method": "r²SCAN+U", "program": "dft", "energy_above_hull_meV_per_atom": 0, "magnetic_order": "antiferromagnetic"}, "notes_on_the_results": {"notes": ["Those differ slightly, which adds to the error of any difference between the runs, and can by itself fail a check.", "The slab, or the cell that it's set against, may not have kept the crystal's state of spins and orbitals. So its figures are unreliable, and none is given as a value."], "on_the_method": {"known_error": "None applies, since it gives no value."}}, "run_times": {"this_property": ["The learned potential PET-OMat, first guess at the structure, which DFT may not use (120 atoms): 15 s on 4 vCPUs (Intel Xeon).", "The learned potential PET-OMat, screening and relaxations of candidate slabs, 6 runs: from 8 s (at most 96 atoms) to 4.0 min (at most 200 atoms, 3 faces) on 16 vCPUs, summing to 10 min.", "r²SCAN+U relaxation in a fixed cell, 4 runs (120 atoms, spin-polarised): from 15 min (16 k-points, 6 steps) to 33 min (6 k-points, cell with vacuum, 13 steps) on 16 vCPUs, summing to 86 min.", "r²SCAN+U single point, 5 runs (120 atoms, spin-polarised): from 2.9 min (16 k-points) to 13 min (8 k-points, cell with vacuum) on 16 vCPUs, summing to 30 min.", "r²SCAN+U relaxation in a fixed cell, with its SCF unconverged (120 atoms, 3 k-points, spin-polarised, cell with vacuum): 43 min on 16 vCPUs (AMD EPYC).", "r²SCAN+U relaxation in a fixed cell (120 atoms, 3 k-points, spin-polarised, cell with vacuum, 11 steps): 6.8 h on 32 vCPUs (Intel Xeon).", "r²SCAN+U single point, with its SCF unconverged, 4 runs (240 atoms, 8 k-points, spin-polarised, cell with vacuum): 2.7 to 14 h each on 32 vCPUs, summing to 34 h.", "r²SCAN+U single point, out of memory, 2 runs (240 atoms, 8 k-points, spin-polarised, cell with vacuum): 34 to 51 s each on 32 vCPUs (AMD EPYC).", "r²SCAN+U single point with band energies, 2 runs (120 atoms, bands at 1 k-point, spin-polarised): 59 s (4 k-points) and 82 s (8 k-points) on 16 vCPUs (AMD EPYC).", "HSE06 single point with band energies (120 atoms, 4 k-points, bands at 1 k-point, spin-polarised): 4.5 min on 32 vCPUs (AMD EPYC).", "Together these used 1362 vCPU-hours.", "These runs were for 5 cuts of its faces together."]}}